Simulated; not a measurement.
{"step": "Ir(CH2CHCH2)3* → Ir(CH2CHCH2)2(CH2CHCH)* + H*", "covered_by": "CH2CHCH2*, 4 in the cell, or 2.2 a nm²", "face": "Ir(211)", "about": "Part of a network of reactions for the thermal atomic layer deposition of Ir on itself. The slab was cut from the crystal at rev-vdW-DF2's lattice (a = 3.859 Å), and is 8.5 Å thick, with its lowest 50% of atoms held. It has (111) terraces three atoms wide, between (100) steps. In rev-vdW-DF2's tests of this slab with Cl, CO and an adatom, a finer k-mesh than the energies' moved an energy of adsorption by up to 0.008 eV (0.4%), a wider cell (where the site was the same) by 0.009 eV (0.5%), and more held layers by 0.02 eV (1.2%), where the percentages are of those energies' mean size.", "method": "Plane-wave PAW DFT in our DFT code. rev-vdW-DF2 made the structures and vibrations, from starts that learned potentials proposed, and r²SCAN+rVV10, optB88-vdW and RPBE are single points on those structures. optB88-vdW is close kin to rev-vdW-DF2, so their agreement shows little. RPBE has no dispersion, so it binds large fragments too weakly, to the slab and to each other. A star marks what is adsorbed. Energies are electronic, with no zero-point energy unless they say so. PET-MAD ran with D3 dispersion. The slab is Ir120, with its lowest 60 atoms held, in a cell of 1.82 nm² by 25 Å, with a dipole correction. Its k-mesh is 2×2 shifted for structures and 2×2 shifted for energies, which are extrapolated from a Gaussian smearing of 0.2 eV. Each energy had a search for lower electronic states. rev-vdW-DF2's also tested for a magnet, and the other methods have spin only where it found one. In a bond or a structure the slab's atoms are marked (s) and the layer's (l), and z is from the slab's highest atom under the layer alone. Atoms count as bonded within 1.22 times the sum of their covalent radii plus 0.1 Å, and hollows of different stacking aren't told apart. Wavenumbers are with the slab held still, so by the reduced mass the stretch of a bond to one of its atoms is too low, by up to about half where that atom is much the lighter. The layer is held still too, so the stretch of a heavy atom's bond to one of its light atoms can be several times too low. The layer's copies are spectators, and whatever the equation names is added to them. Every structure has that same count, which stay whole on the slab but are arranged anew, and its energy is taken against the layer alone, as its own search arranged it, which needn't be the lowest way. What is added can squeeze the spectators into the rest of a small cell, which can cost more than on a wide face at this coverage. Only a metal atom that is added, bare or in a complex, may bond to spectators, and not if one of its ligands is their like. Any other bond to one counts as another species, and so as another step. Whether such a layer would form, or last at a process's temperature, isn't tested here. Each reactant and product is at its lowest found, in a cell of its own with the whole layer. But Ir(CH2CHCH2)3* was sought by landing the free molecule, so a lower form may lie behind a barrier. A path may pass through such a form, and the values still count from the given one.", "the_layer_alone_in_rev-vdW-DF2": {"copies_by_their_bonds": {"C to 1 Ir (×3)": 4}}, "search": "The learned potential PET-MAD began 18 scans and 40 guesses with the bonds half made, tried tops in 64 further arrangements of the spectators, and refined the lowest. DFT tried 3 of its lowest paths, and a lower one may exist. Moves between sites, of the spectators too, are taken to be faster than the step.", "known_errors": ["Against 15 barriers of small molecules on Ru, Rh, Ir and NiAl, derived from measurements (three are those of functionals that match molecular beams, one of them RPBE), the mean absolute error was 0.41 eV (46% of the mean size) in rev-vdW-DF2, 0.50 (55%) in r²SCAN+rVV10, 0.35 (39%) in optB88-vdW and 0.16 (18%) in RPBE. On average rev-vdW-DF2 put the 7 from the gas 0.56 eV (77%) too low, the 5 splittings on the surface 0.29 eV (31%) too low and the 3 recombinations 0.28 eV (22%) too high. In rev-vdW-DF2, 29 differences between them of over 0.2 eV (0.87 on average) were 58% off, and 86% had the right sign. So rev-vdW-DF2 missed our pass mark (0.2 eV and 25%, with differences under 50% off and 85% right in sign). RPBE met it. Trends between faces are barely tested. No measured case had a halogen, a precursor or a large ligand, or was on Mo or a silicide.", "In all 26 whole reactions that were checked against tabulated enthalpies (of metal halides, carbonyls and RuO₄), all four methods put the way from the gaseous precursor to the film too far uphill, by a mean 1.6 to 1.9 eV a molecule (47% to 57% of the mean size). Their spread doesn't show this error, and how it's shared among the steps is unknown.", "That check is of clean faces. Among spectators only two values were checked, water's binding among O on Ru and CO's barrier to burning among O on Rh (with 0.44 of a layer, against the measured 0.5), and the mean absolute error was 0.18 eV (20% of the mean size) in rev-vdW-DF2, 0.33 (37%) in r²SCAN+rVV10, 0.18 (21%) in optB88-vdW and 0.27 (30%) in RPBE. These are too few for a pass.", "A lower arrangement may exist. A fragment that is no step's reactant has seldom had such a start.", "Of 161 random states and tops on covered faces, a search twice as long from another seed found one lower by over 0.1 eV for 29 (18%), by 1.12 eV at most, and only a higher one for 25. It found one for 1 of the 2 that had none.", "In 14 random cases with no spin in the narrower cells, VASP's r²SCAN+rVV10 gave the saddles' heights over their two ends within 0.008 eV of this program's on average (1.0% of their mean size), and 0.04 eV at worst."], "outcome": "The top is a saddle that was converged on DFT's forces, with a negative curvature along its mode. DFT relaxations from its two sides gave the structures before and after it. Those could stop at 0.05 eV/Å, so either may be a shelf and no true minimum.", "top_above_the_reactants_eV": {"covered": {"rev-vdW-DF2": 0.22, "r²SCAN+rVV10": 0.22, "optB88-vdW": 0.24, "RPBE": 0.25, "range": "0.03 eV, 13% of their mean size (0.02 eV without RPBE)"}, "clean": {"rev-vdW-DF2": 0.16, "r²SCAN+rVV10": 0.17, "optB88-vdW": 0.18, "RPBE": 0.16}}, "top_above_the_free_molecule_eV": {"covered": {"rev-vdW-DF2": -2.47, "r²SCAN+rVV10": -3.11, "optB88-vdW": -2.24, "RPBE": 1.34, "range": "4.45 eV, 194% of their mean size (0.87 eV without RPBE)", "signs": "differ, but only by RPBE's"}, "clean": {"rev-vdW-DF2": -5.35, "r²SCAN+rVV10": -6.15, "optB88-vdW": -5.14, "RPBE": -2.7}}, "rise_of_the_top_from_the_clean_face_eV": {"rev-vdW-DF2": 2.88, "r²SCAN+rVV10": 3.04, "optB88-vdW": 2.91, "RPBE": 4.04, "range": "1.16 eV, 36% of their mean size (0.16 eV without RPBE)", "signs": "agree"}, "entrance": {"about": "A rough estimate of what it costs to get through the layer. PET-MAD pressed the molecule through the layer onto the slab and lifted it off in several ways, and DFT relaxed only the highest point of the lowest one or two, with the height of its centre held and springs that keep its bonds from stretching far, which can raise it. A point whose layer then moved by over 0.8 Å is passed over, so the easiest way in may be lower. It lay 2.0 Å from the slab. That is no saddle, it includes any rearranging of the layer, and the factor has no entropy. In rev-vdW-DF2 it takes 1.5 eV/Å to hold it there, so it's on a steep slope, and the top lies elsewhere. The layer moved by up to 0.5 Å in that relaxation, so a point further in may lie higher.", "above_the_free_molecule_eV": {"rev-vdW-DF2": 0.86, "r²SCAN+rVV10": 0.46, "optB88-vdW": 0.91, "RPBE": 3.89, "range": "3.43 eV, 224% of their mean size (0.45 eV without RPBE)", "signs": "agree"}, "°C": [200, 300, 400], "log10_Boltzmann_factor": {"rev-vdW-DF2": [-9.1, -7.5, -6.4], "r²SCAN+rVV10": [-4.9, -4.0, -3.4], "optB88-vdW": [-9.7, -8.0, -6.8], "RPBE": [-41.4, -34.2, -29.1], "range": [36.5, 30.2, 25.7], "range_without_RPBE": [4.8, 4.0, 3.4]}}, "rates": {"about": "By transition-state theory, at kT/h over the highest in free energy of the top and the two sides, with no tunnelling, diffusion or count of equivalent paths. Where two fragments meet, a constant is per site, and is to be multiplied by both coverages. The adsorbate's atoms vibrate harmonically on a rigid slab, with imaginary modes and those under 50 cm⁻¹ raised to that, which understates the entropy of what is loosely bound. They leave out the layer's own vibrations and the entropy of its arrangements. The products apart have no energy here, so no rise to them is counted.", "°C": [200, 300, 400], "forward": {"rev-vdW-DF2_zero_point_change_to_the_top_eV": -0.11, "rev-vdW-DF2_prefactor_over_the_top_at_300_°C_per_s": "8.1e+12", "log10_rate_constant_per_s": {"rev-vdW-DF2": [11.7, 12.0, 12.2], "r²SCAN+rVV10": [11.6, 11.9, 12.1], "optB88-vdW": [11.4, 11.7, 12.0], "RPBE": [11.4, 11.7, 11.9], "range": [0.3, 0.3, 0.3], "range_without_RPBE": [0.3, 0.3, 0.2]}}, "from_the_gas": {"about": "Of an ideal gas that is trapped at every collision, and then either leaves or takes this step, on 15 sites a nm². It assumes a free way to where the path begins, which may be a ready hole in the layer, so the real chance may be orders of magnitude lower, as by the entrance's factor.", "collisions_per_site_and_s_at_10_Pa": [4500.0, 4100.0, 3800.0], "log10_chance_per_collision_if_the_way_in_is_free": {"rev-vdW-DF2": [0.0, 0.0, 0.0], "r²SCAN+rVV10": [0.0, 0.0, 0.0], "optB88-vdW": [0.0, 0.0, 0.0], "RPBE": [-20.0, -17.7, -16.1], "range": [20.0, 17.7, 16.1], "range_without_RPBE": [0.0, 0.0, 0.0]}}}, "in_rev-vdW-DF2": {"apart": {"Ir(CH2CHCH2)3*": "Ir to 5 Ir; C to 1 Ir (×4); C to 2 Ir; H to 1 Ir"}, "along_the_path": {"before": {"eV_against_the_top_on_the_structures_mesh": -0.22, "parting_C10–H11_Å": 1.17, "bonded": "Ir to 5 Ir; C to 1 Ir (×4); C to 2 Ir; H to 1 Ir"}, "top": {"eV_against_the_top_on_the_structures_mesh": 0.0, "parting_C10–H11_Å": 1.56, "bonded": "Ir to 5 Ir; C to 1 Ir (×4); C to 2 Ir; H to 1 Ir"}, "after": {"eV_against_the_top_on_the_structures_mesh": -0.38, "parting_C10–H11_Å": 2.48, "bonded": "Ir to 5 Ir; C to 1 Ir (×4); C to 2 Ir; H to 1 Ir"}}, "at_the_top": {"bonds_to_the_slab_Å": {"Ir1–Ir(s)": [2.72, 2.72, 2.81, 2.81, 2.97], "C2–Ir(s)": [2.15], "C5–Ir(s)": [2.21], "C10–Ir(s)": [2.05, 2.18], "H11–Ir(s)": [1.64], "C18–Ir(s)": [2.09], "C21–Ir(s)": [2.19]}, "own_bonds_Å": {"C2–C5": 1.44, "Ir1–C7": 2.23, "C5–C7": 1.5, "Ir1–C13": 2.23, "C10–C13": 1.49, "Ir1–C15": 2.16, "C13–C15": 1.43, "C18–C21": 1.49, "Ir1–C23": 2.13, "C21–C23": 1.49}, "bader_charge_e": -0.43, "bader_charges_e": {"Ir1": 0.35, "C2": -0.12, "C5": -0.07, "C7": -0.1, "C10": -0.23, "C13": -0.06, "C15": -0.09, "C18": -0.13, "C21": -0.08, "C23": -0.08}, "work_function_eV": {"the_layer_alone": 4.33, "with_it": 4.09}, "wavenumbers_cm-1": "757i 68 93 109 131 147 188 206 225 235 248 271 292 348 360 385 387 404 453 466 472 506 544 586 589 593 651 699 734 757 764 829 850 853 857 910 924 928 931 970 975 1019 1028 1081 1087 1091 1119 1138 1155 1162 1173 1181 1276 1317 1338 1379 1381 1390 1432 1446 2008 2870 2899 2902 2912 2916 2943 2962 2988 2993 3007 3014 3023 3088 3123", "to_the_nearest_spectators_Å": ["H12–H(l) 1.89", "H11–H(l) 2.11", "H4–H(l) 2.30"], "structure_Å": "Ir1 0.00 0.00 0.96; C2 4.44 -0.34 2.18; H3 4.69 0.63 2.60; H4 5.09 -1.15 2.53; C5 3.08 -0.66 1.85; H6 2.82 -1.72 1.90; C7 1.90 0.25 2.09; H8 2.19 1.31 2.01; H9 1.59 0.07 3.13; C10 -1.36 -2.73 1.54; H11 -0.56 -4.06 1.37; H12 -2.12 -2.96 2.31; C13 -0.25 -1.91 2.09; H14 0.75 -2.34 2.21; C15 -0.64 -0.77 2.87; H16 -1.71 -0.62 3.03; H17 -0.02 -0.44 3.71; C18 -2.42 3.44 1.85; H19 -1.62 4.19 1.97; H20 -3.26 3.63 2.54; C21 -1.95 2.03 1.87; H22 -2.54 1.40 2.55; C23 -0.48 1.81 1.98; H24 0.09 2.61 1.48; H25 -0.14 1.74 3.03; Ir(s) -0.42 1.48 -1.39; Ir(s) 0.12 -1.19 -1.48; Ir(s) 1.98 0.63 -0.79; Ir(s) -2.61 1.07 0.02; Ir(s) -2.07 -1.63 -0.03; Ir(s) 4.30 -0.34 0.03; Ir(s) -1.45 -4.27 0.00; Ir(s) -3.26 3.66 -0.05; H(l) -3.97 -3.18 1.99; H(l) -0.93 -5.79 2.52; H(l) 4.89 -3.32 1.79"}}, "notes": ["In RPBE the reactant lies above the free molecule at this structure, so barriers and rates from that state mean little there."], "run_times": ["a search for a fragment's layers with the learned potential PET-MAD (216 atoms): 9,432 s on 16 vCPUs (Intel Xeon).", "anneals by molecular dynamics, and relaxations with a learned potential, and not DFT (152 atoms): 56 s on one shared H100.", "relaxations with a learned potential, and not DFT (152 atoms): 1 s on one shared H100.", "rev-vdW-DF2 relaxation of a slab in our DFT code, 4 runs (152 atoms): 347 to 2,165 s each on 16 vCPUs (AMD EPYC, Intel Xeon).", "rev-vdW-DF2 single point on a slab in our DFT code, with a search for lower electronic states, 4 runs (152 to 177 atoms): 69 to 543 s each on 16 vCPUs (AMD EPYC).", "a search for a fragment's poses with the learned potential PET-MAD (145 atoms): 1,991 s on 16 vCPUs (Intel Xeon).", "a search for a step's saddles with the learned potential PET-MAD, 2 runs (145 to 177 atoms): 1,410 to 2,682 s each on 16 vCPUs (AMD EPYC).", "a search for a fragment's poses among spectators with the learned potential PET-MAD (177 atoms): 1,872 s on 16 vCPUs (AMD EPYC).", "rev-vdW-DF2 search for a saddle and its ends in our DFT code, with the learned potential PET-MAD choosing the steps (177 atoms): 2,205 s on 16 vCPUs (AMD EPYC).", "r²SCAN+rVV10 single point on a slab in our DFT code, with a search for lower electronic states, 2 runs (152 to 177 atoms): 287 to 386 s each on 16 vCPUs (AMD EPYC, Intel Xeon).", "optB88-vdW single point on a slab in our DFT code, with a search for lower electronic states, 2 runs (152 to 177 atoms): 91 to 209 s each on 16 vCPUs (AMD EPYC, Intel Xeon).", "RPBE single point on a slab in our DFT code, with a search for lower electronic states, 2 runs (152 to 177 atoms): 87 to 107 s each on 16 vCPUs (AMD EPYC, Intel Xeon).", "rev-vdW-DF2 force constants of an adsorbate by finite differences in our DFT code, 5 runs (177 atoms): 1,097 to 3,298 s each on 16 vCPUs (AMD EPYC, Intel Xeon)."]}